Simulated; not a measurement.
{"formula": "KIO3", "space_group": "R3m", "property": "spin–orbit splittings at the band edges", "method": {"name": "r²SCAN with spin–orbit coupling", "program": "dft", "known_error": "In our tests on 11 semiconductors with no atom heavier than tellurium, r²SCAN's split-off energies were typically 5% under the measured ones (in Carrier and Wei, arXiv:cond-mat/0403409), while its gaps are usually too narrow, and its spin splittings have had only one test against measurement (Sakano et al., arXiv:1205.3005)."}, "notes": ["The bands, and so the gap, were made self-consistent with spin–orbit coupling, with no atom moved.", "Coordinates of k are in the reciprocal axes of the conventional cell.", "The remaining notes are on the crystal's structure and ground state.", "The gap in r²SCAN is typically 20 to 30% too narrow, by our tests.", "With spin–orbit coupling a gap in r²SCAN is usually too narrow, so it needn't be nearer the real one than the gap without."], "structure": {"cell": {"a": 6.24, "c": 7.95}, "sites": [["K", "3a", 0, 0, 0], ["I", "3a", 0, 0, 0.5043], ["O", "9b", 0.1484, 0.8516, 0.3963]], "relaxed_in": "r²SCAN", "starting_structure": "a calculated one from the Materials Project"}, "values": {"r²SCAN_gap_without_the_coupling_eV": 2.93, "r²SCAN_gap_with_the_coupling_eV": 2.7, "valence_top_at": "near k = (0.03, 0.94, 0.5)", "conduction_bottom_at": "near k = (0.03, 0.94, 0.5)", "valence_spin_splitting_meV": 65, "valence_spin_splitting_coefficient_α_eV_Å": 0.6, "conduction_spin_splitting_meV": 100, "conduction_spin_splitting_coefficient_α_eV_Å": 0.96}, "measured": ["Measured on KIO3 (P1): optical gap 4.02 eV (single crystal, 298 K, optical absorption edge)."], "ground_state": {"method": "r²SCAN", "program": "dft", "energy_above_hull_meV_per_atom": 8, "magnetic_order": "none"}, "notes_on_the_results": {"notes": ["Without the coupling, neither edge is a threefold level that lies clear of the other bands, so no split-off energy is given.", "Spins at the valence edge: the band's two branches lie 65 meV apart. The edge lies 0.056 Å⁻¹ from the zone-boundary point k = (0, 0, 1.5), where time reversal makes them meet, and 20 meV higher than the band there. Near that point they part by 2αk, with a linear coefficient α of 0.60 eV Å across [0 0 1] and next to nothing along it. The spins circle round the point at right angles to k, in Rashba's pattern. Their component along any one axis makes up at most 50% of their squared length, with each direction of k weighted by its splitting squared. Rashba's pattern makes up 100% of the spins' squared length, with the same weights.", "Spins at the conduction edge: the band's two branches lie 103 meV apart. The edge lies 0.056 Å⁻¹ from the zone-boundary point k = (0, 0, 1.5), where time reversal makes them meet, and 26 meV lower than the band there. Near that point they part by 2αk, with a linear coefficient α of 0.96 eV Å across [0 0 1] and next to nothing along it. The two branches carry next to no spin. What they have is about 2% of a full spin, and its share on one axis, 50%, doesn't count.", "The remaining notes are on the crystal's structure and ground state.", "The crystal lies 8 meV per atom above another structure of this formula, one from the Materials Project in space group P1."]}, "run_times": {"this_property": ["r²SCAN+SOC single point with band energies (5 atoms, 108 k-points, with a search for the band edges over many further k-points): 14 s on 4 vCPUs (AMD EPYC 9R45)."]}}